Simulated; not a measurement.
{"formula": "BaCaMgBi2", "space_group": "Cmc2_1", "property": "orbital make-up of the electronic states", "method": {"name": "r²SCAN+rVV10, with Löwdin's projections of the states", "program": "our DFT code", "known_error": "In our tests on 61 crystals, our DFT code and VASP agreed within 0.05 eV on a centre and 1 point on a share nine times in ten, but another choice of orbitals often changes a share by 10 to 60% of itself, and typically moves a centre by 0.1 eV, or by 0.3 for an early metal's d and 0.7 for a metal's p."}, "notes": ["Our DFT code projects the states on free atoms' orbitals, made orthogonal by Löwdin's method, and our own script averages over energy, so counts and shares are approximate.", "A shell's centre is the mean energy of the middle 80% of its filled states, over all its element's atoms, and its marks are the means around their 10% and 90% points. Its count includes its share of the bonds, so a formally empty shell has one too.", "Energies are from the valence-band top, and states are counted down to −17 eV. A shell may have gaps between its marks, so its centre is a mean and needn't be a level. Weight in a distant band can pull a mark far out, and the centre too.", "The shares of the highest filled and the lowest empty state are means over any states that are degenerate with them. Those within 0.3 eV can differ, since a flatter band nearby can outweigh that state.", "The rest of the states lies in shells that aren't named, such as most elements' outer s, or in no orbital, as between the atoms. Most metals' empty p shells aren't projected on, so their neighbours' counts and shares take in part of that weight.", "The empty d shells of Ba and Ca are projected on for the shares, and not for the counts.", "The d shells of Ba and Ca are wide enough to take in part of the neighbours' states, so their weight in the filled states can be too high.", "These states are calculated without spin–orbit coupling, which would split Ba 5p and Bi 6p, and could mix or swap the make-up of the band edges.", "The remaining notes are on the crystal's structure and ground state.", "Without spin–orbit coupling, the gap in r²SCAN+rVV10 of a compound of Pb, Bi or Po can be far wider than the real one, as it is in PbTe and Bi₂Te₃.", "With spin–orbit coupling a gap in r²SCAN+rVV10 is usually too narrow, so it needn't be nearer the real one than the gap without."], "structure": {"cell": {"a": 4.859, "b": 18.966, "c": 7.509}, "sites": [["Ba", "4a", 0, 0.1978, 0], ["Ca", "4a", 0, 0.0195, 0.2917], ["Mg", "4a", 0, 0.4067, 0.1185], ["Bi", "4a", 0, 0.1655, 0.5151], ["Bi", "4a", 0, 0.4406, 0.5102]], "relaxed_in": "r²SCAN+rVV10", "starting_structure": "a calculated one from the Open Quantum Materials Database"}, "values": {"filled_shells": {"Ba 5p": {"electrons_per_atom": 6.0, "centre_eV": -14.07, "lower_mark_eV": -14.2, "upper_mark_eV": -13.9}, "Bi 6s": {"electrons_per_atom": 1.8, "centre_eV": -10.45, "lower_mark_eV": -10.8, "upper_mark_eV": -9.6}, "Bi 6p": {"electrons_per_atom": 4.9, "centre_eV": -1.87, "lower_mark_eV": -3.5, "upper_mark_eV": -0.9}}, "shares_within_0.3_eV_of_the_valence_band_top_percent": {"Bi 6p": 83, "Ca 3d": 6, "Ba 5d": 6, "the rest": 4}, "shares_within_0.3_eV_of_the_conduction_band_bottom_percent": {"Ba 5d": 47, "Ca 3d": 29, "Bi 6p": 5, "Bi 6s": 1, "the rest": 18}, "shares_of_the_highest_filled_state_percent": {"Bi 6p": 88, "Ca 3d": 6, "Ba 5d": 1, "the rest": 4}, "shares_of_the_lowest_empty_state_percent": {"Ba 5d": 46, "Ca 3d": 31, "Bi 6p": 2, "Bi 6s": 1, "the rest": 20}}, "ground_state": {"method": "r²SCAN+rVV10", "program": "our DFT code", "energy_above_hull_meV_per_atom": 0, "magnetic_order": "none"}, "notes_on_the_results": {"notes": ["The highest energy at which Ba 5p holds most of the states is −13.94 eV, and the next band begins 2.85 eV above that."]}, "run_times": {"this_property": ["Our DFT code, r²SCAN+rVV10 single point with density of states, 2 runs (10 atoms, 144 k-points, 1,152-point k-mesh for the density of states): 54 to 67 s each on 16 vCPUs (AMD EPYC).", "Of these, the runs added for the analysis of the shells (methods run: r²SCAN+rVV10) used 14 vCPU-minutes.", "Of these, the runs added for the analysis of the band edges (methods run: r²SCAN+rVV10) used 18 vCPU-minutes.", "A calculation may also rest on runs that weren't added for it."]}}